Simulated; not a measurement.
{"formula": "Pd5InAs", "space_group": "P4/mmm", "property": "surface energy and work function", "of": {"face": "(1 1 2)", "termination": "2 Pd, with PdInAs at 0.17 Å beneath it as cut"}, "method": {"name": "r²SCAN on a slab", "program": "dft", "known_error": "In our r²SCAN tests, work functions were 0.2 eV too low on average and up to 0.7 (37 faces of 16 crystals), and five elements' mean surface energies within 21% of measurement; compounds' are untested."}, "notes": ["The surface stress is rough: in our test on one face of a metal, it went from 0.8 to 1.9 N/m with the mesh and the thickness.", "The cut breaks 19.5 Pd–Pd (2.84 to 2.98 Å), 11.7 Pd–In (2.84 to 2.85 Å) and 7.8 Pd–As (2.50 Å) bonds per nm², for the two new faces together.", "The slab is bare and stoichiometric. A learned potential (PET-OMat) chose its cut and starting positions, from which r²SCAN relaxed it. A reconstruction may have been missed, and no other thickness was tried."], "structure": {"cell": {"a": 4.01, "c": 7.035}, "sites": [["Pd", "1a", 0, 0, 0], ["Pd", "4i", 0, 0.5, 0.2881], ["In", "1c", 0.5, 0.5, 0], ["As", "1b", 0, 0, 0.5]], "relaxed_in": "r²SCAN", "starting_structure": "a calculated one from the Materials Project", "slab": {"atoms": 35, "thickness_A": 11.0, "surface_cell": {"a": 5.67, "b": 9.04, "gamma": 90.0}}}, "values": {"surface_energy_J_per_m2": 1.27, "work_function_eV": 4.73, "tensile_surface_stress_averaged_over_directions_N_per_m": 1.6, "outer_atoms_move_out_from_slab_middle_A": {"Pd": -0.1}}, "ground_state": {"method": "r²SCAN", "program": "dft", "energy_above_hull_meV_per_atom": 0, "magnetic_order": "none"}, "run_times": {"this_property": ["The learned potential PET-OMat, first guess at the structure, which DFT may not use (7 atoms): 6 s on 4 vCPUs (AMD EPYC).", "The learned potential PET-OMat, screening and relaxations of candidate slabs, 3 runs (at most 112 atoms): from 28 s (1 face) to 2.1 min (13 faces) on 16 vCPUs, summing to 3.4 min.", "r²SCAN relaxation in a fixed cell, 5 runs (cell with vacuum, 4 steps): from 11 s (14 atoms, 81 k-points) to 85 s (56 atoms, 27 k-points) on 16 vCPUs (AMD EPYC), summing to 3.7 min.", "r²SCAN single point, 6 runs: from 21 s (14 atoms, 10×10×10 k-mesh) to 1.9 min (56 atoms, 56 k-points, cell with vacuum) on 16 vCPUs (AMD EPYC), summing to 5.2 min.", "r²SCAN single point, 4 runs: from 29 s (7 atoms, 1,960 k-points) to 62 s (7 atoms, 1,800 k-points) on 4 vCPUs (AMD EPYC), summing to 3.1 min.", "Together these used 3.5 vCPU-hours.", "These runs were for 5 cuts of its faces together."]}}